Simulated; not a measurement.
{"series": "AlN with n Zn on cation sites and n Hf on cation sites, in a cell of 48 formula units, as a film at 0% strain", "what_changes": "the number n", "about": "These values are gathered from the members' own records, and the series may have further members that aren't given here. A pair of members is compared in the methods that have both. The methods disagree on it if two put it in opposite orders, each by more than any stated margin, and it's otherwise too close to tell if one is within that margin. Signs are counted likewise. A percentage is null where the mean size is within the margin. Agreement between methods doesn't show that they're right.", "quantities": [{"quantity": "the wurtzite phase's gap, in eV", "methods_and_checks": ["DFT, from structures that the learned potential PET-MAD proposed. Each semilocal functional has its own relaxations, and any other method is a single point on those of r²SCAN+rVV10. A film is a bulk cell, strained from its own composition's stress-free wurtzite phase. The gap counts a defect's level. The nearest checks against measurements follow. The HSE06 gap, against AlScN, AlBN, AlYN and ZnMgO films: 12% off on 13 values (mark 10%); the changes are 39% off; 7 of 8 go the right way. This missed our marks."], "members": [{"member": "n = 0 (Al48N48)", "r²SCAN+rVV10": 4.89, "r²SCAN": 4.9, "PBEsol": 4.11, "LDA": 4.42, "HSE06": 5.63, "G₀W₀@r²SCAN": 6.42}, {"member": "n = 4 (Al40Zn4Hf4N48)", "r²SCAN+rVV10": 2.91, "r²SCAN": 2.94, "PBEsol": 2.51, "LDA": 2.49, "HSE06": 3.74}, {"member": "n = 8 (Al32Zn8Hf8N48)", "r²SCAN+rVV10": 2.39, "r²SCAN": 2.43, "PBEsol": 2.02, "LDA": 1.98, "HSE06": 3.2}], "agreement": {"margin": 0.03, "all methods": {"on_each_member's_sign": {"agree": 3, "disagree": 0}, "on_each_pair's_order": {"agree": 3, "disagree": 0}}, "r²SCAN against r²SCAN+rVV10": {"on_each_member's_sign": {"agree": 3, "disagree": 0}, "on_each_pair's_order": {"agree": 3, "disagree": 0}, "mean_difference": 0.0267, "mean_absolute_difference_as_percent_of_the_mean_size": 0.8, "mean_absolute_difference_in_changes_between_members_as_percent_of_their_mean_size": 1.2}, "PBEsol against r²SCAN+rVV10": {"on_each_member's_sign": {"agree": 3, "disagree": 0}, "on_each_pair's_order": {"agree": 3, "disagree": 0}, "mean_difference": -0.517, "mean_absolute_difference_as_percent_of_the_mean_size": 15.2, "mean_absolute_difference_in_changes_between_members_as_percent_of_their_mean_size": 16.4}, "LDA against r²SCAN+rVV10": {"on_each_member's_sign": {"agree": 3, "disagree": 0}, "on_each_pair's_order": {"agree": 3, "disagree": 0}, "mean_difference": -0.433, "mean_absolute_difference_as_percent_of_the_mean_size": 12.8, "mean_absolute_difference_in_changes_between_members_as_percent_of_their_mean_size": 2.4}, "HSE06 against r²SCAN+rVV10": {"on_each_member's_sign": {"agree": 3, "disagree": 0}, "on_each_pair's_order": {"agree": 3, "disagree": 0}, "mean_difference": 0.793, "mean_absolute_difference_as_percent_of_the_mean_size": 23.4, "mean_absolute_difference_in_changes_between_members_as_percent_of_their_mean_size": 3.6}}}, {"quantity": "the barrier to uniform reversal by the layered hexagonal structure, in meV per formula unit", "methods_and_checks": ["DFT, from structures that the learned potential PET-MAD proposed. Each semilocal functional has its own relaxations, and any other method is a single point on those of r²SCAN+rVV10. A film is a bulk cell, strained from its own composition's stress-free wurtzite phase. A barrier is its top over the starting state, so it leaves out the larger climb from any lower structure on the way. Barriers have no measured values. The nearest checks against measurements follow, for r²SCAN+rVV10. The steepest slope of a uniform reversal's energy against its polarisation, in stress-free cells, against alloy films' coercive fields: 4.0 times as large on 9 values (mark 50%). This missed our marks. In clamped AlScN it's 6 times. Films switch by nuclei and moving walls. That slope's relative changes, against those of coercive fields: the changes are 39% off; 12 of 14 go the right way. This met our marks."], "members": [{"member": "n = 0 (Al48N48)", "r²SCAN+rVV10": 434.9, "r²SCAN": 440.3, "PBEsol": 397.0, "LDA": 405.3, "HSE06": 431.1, "RPA@r²SCAN": 435.8}, {"member": "n = 4 (Al40Zn4Hf4N48)", "r²SCAN+rVV10": 358.6, "r²SCAN": 363.1, "PBEsol": 323.3, "LDA": 330.8, "HSE06": 358.6}, {"member": "n = 8 (Al32Zn8Hf8N48)", "r²SCAN+rVV10": 316.9, "r²SCAN": 322.2, "PBEsol": 284.2, "LDA": 290.0, "HSE06": 322.0}], "agreement": {"margin": 2.0, "all methods": {"on_each_member's_sign": {"agree": 3, "disagree": 0}, "on_each_pair's_order": {"agree": 3, "disagree": 0}}, "r²SCAN against r²SCAN+rVV10": {"on_each_member's_sign": {"agree": 3, "disagree": 0}, "on_each_pair's_order": {"agree": 3, "disagree": 0}, "mean_difference": 5.07, "mean_absolute_difference_as_percent_of_the_mean_size": 1.4, "mean_absolute_difference_in_changes_between_members_as_percent_of_their_mean_size": 0.8}, "PBEsol against r²SCAN+rVV10": {"on_each_member's_sign": {"agree": 3, "disagree": 0}, "on_each_pair's_order": {"agree": 3, "disagree": 0}, "mean_difference": -35.3, "mean_absolute_difference_as_percent_of_the_mean_size": 9.5, "mean_absolute_difference_in_changes_between_members_as_percent_of_their_mean_size": 4.4}, "LDA against r²SCAN+rVV10": {"on_each_member's_sign": {"agree": 3, "disagree": 0}, "on_each_pair's_order": {"agree": 3, "disagree": 0}, "mean_difference": -28.1, "mean_absolute_difference_as_percent_of_the_mean_size": 7.6, "mean_absolute_difference_in_changes_between_members_as_percent_of_their_mean_size": 2.3}, "HSE06 against r²SCAN+rVV10": {"on_each_member's_sign": {"agree": 3, "disagree": 0}, "on_each_pair's_order": {"agree": 3, "disagree": 0}, "mean_difference": 0.433, "mean_absolute_difference_as_percent_of_the_mean_size": 0.8, "mean_absolute_difference_in_changes_between_members_as_percent_of_their_mean_size": 7.5}}}, {"quantity": "the barrier on the lowest free path found, in meV per formula unit", "methods_and_checks": ["DFT, from structures that the learned potential PET-MAD proposed. Each semilocal functional has its own relaxations, and any other method is a single point on those of r²SCAN+rVV10. A film is a bulk cell, strained from its own composition's stress-free wurtzite phase. A barrier is its top over the starting state, so it leaves out the larger climb from any lower structure on the way. On a free path the rows of atoms needn't reverse in step, so its barrier depends on the cell's size. The main method is r²SCAN+rVV10. The other methods have only the saddle that is highest in the main one. Barriers have no measured values. The nearest checks against measurements follow, for r²SCAN+rVV10. The steepest slope of a uniform reversal's energy against its polarisation, in stress-free cells, against alloy films' coercive fields: 4.0 times as large on 9 values (mark 50%). This missed our marks. In clamped AlScN it's 6 times. Films switch by nuclei and moving walls. That slope's relative changes, against those of coercive fields: the changes are 39% off; 12 of 14 go the right way. This met our marks."], "members": [{"member": "n = 0 (Al48N48)", "r²SCAN+rVV10": 95.9, "r²SCAN": 92.2, "PBEsol": 93.6, "LDA": 97.3, "HSE06": 93.0}, {"member": "n = 4 (Al40Zn4Hf4N48)", "r²SCAN+rVV10": 83.1, "r²SCAN": 80.0, "PBEsol": 80.8, "LDA": 83.9, "HSE06": 80.1}, {"member": "n = 8 (Al32Zn8Hf8N48)", "r²SCAN+rVV10": 74.5, "r²SCAN": 71.4, "PBEsol": 72.2, "LDA": 74.9, "HSE06": 70.1}], "agreement": {"margin": 2.0, "all methods": {"on_each_member's_sign": {"agree": 3, "disagree": 0}, "on_each_pair's_order": {"agree": 3, "disagree": 0}}, "r²SCAN against r²SCAN+rVV10": {"on_each_member's_sign": {"agree": 3, "disagree": 0}, "on_each_pair's_order": {"agree": 3, "disagree": 0}, "mean_difference": -3.3, "mean_absolute_difference_as_percent_of_the_mean_size": 3.9, "mean_absolute_difference_in_changes_between_members_as_percent_of_their_mean_size": 2.8}, "PBEsol against r²SCAN+rVV10": {"on_each_member's_sign": {"agree": 3, "disagree": 0}, "on_each_pair's_order": {"agree": 3, "disagree": 0}, "mean_difference": -2.3, "mean_absolute_difference_as_percent_of_the_mean_size": 2.7, "mean_absolute_difference_in_changes_between_members_as_percent_of_their_mean_size": 0.0}, "LDA against r²SCAN+rVV10": {"on_each_member's_sign": {"agree": 3, "disagree": 0}, "on_each_pair's_order": {"agree": 3, "disagree": 0}, "mean_difference": 0.867, "mean_absolute_difference_as_percent_of_the_mean_size": 1.0, "mean_absolute_difference_in_changes_between_members_as_percent_of_their_mean_size": 4.7}, "HSE06 against r²SCAN+rVV10": {"on_each_member's_sign": {"agree": 3, "disagree": 0}, "on_each_pair's_order": {"agree": 3, "disagree": 0}, "mean_difference": -3.43, "mean_absolute_difference_as_percent_of_the_mean_size": 4.1, "mean_absolute_difference_in_changes_between_members_as_percent_of_their_mean_size": 7.0}}}, {"quantity": "the polarisation that reverses by the layered hexagonal structure, in μC/cm²", "methods_and_checks": ["DFT, from structures that the learned potential PET-MAD proposed. Each semilocal functional has its own relaxations, and any other method is a single point on those of r²SCAN+rVV10. A film is a bulk cell, strained from its own composition's stress-free wurtzite phase. The nearest checks against measurements follow, for r²SCAN+rVV10. The polarisation, against the remanent one of AlScN, AlBN, AlYN, AlGdN, GaScN and ZnMgO films: 7% off on 15 values (mark 10%); the changes are 37% off; 6 of 6 go the right way. This met our marks."], "members": [{"member": "n = 0 (Al48N48)", "r²SCAN+rVV10": 134.9, "r²SCAN": 134.7, "PBEsol": 133.8, "LDA": 136.0}, {"member": "n = 4 (Al40Zn4Hf4N48)", "r²SCAN+rVV10": 125.7, "r²SCAN": 125.5, "PBEsol": 124.5, "LDA": 126.5}, {"member": "n = 8 (Al32Zn8Hf8N48)", "r²SCAN+rVV10": 120.5, "r²SCAN": 120.6, "PBEsol": 119.6, "LDA": 121.2}], "agreement": {"margin": 0.3, "all methods": {"on_each_member's_sign": {"agree": 3, "disagree": 0}, "on_each_pair's_order": {"agree": 3, "disagree": 0}}, "r²SCAN against r²SCAN+rVV10": {"on_each_member's_sign": {"agree": 3, "disagree": 0}, "on_each_pair's_order": {"agree": 3, "disagree": 0}, "mean_difference": -0.1, "mean_absolute_difference_as_percent_of_the_mean_size": 0.1, "mean_absolute_difference_in_changes_between_members_as_percent_of_their_mean_size": 2.1}, "PBEsol against r²SCAN+rVV10": {"on_each_member's_sign": {"agree": 3, "disagree": 0}, "on_each_pair's_order": {"agree": 3, "disagree": 0}, "mean_difference": -1.07, "mean_absolute_difference_as_percent_of_the_mean_size": 0.8, "mean_absolute_difference_in_changes_between_members_as_percent_of_their_mean_size": 2.1}, "LDA against r²SCAN+rVV10": {"on_each_member's_sign": {"agree": 3, "disagree": 0}, "on_each_pair's_order": {"agree": 3, "disagree": 0}, "mean_difference": 0.867, "mean_absolute_difference_as_percent_of_the_mean_size": 0.7, "mean_absolute_difference_in_changes_between_members_as_percent_of_their_mean_size": 2.8}}}]}